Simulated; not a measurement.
{"formula": "Ba2Ca2Bi2S", "space_group": "I4/mmm", "property": "lattice thermal conductivity", "of": {"temperature_K": 300}, "method": {"name": "harmonic phonons by finite displacements in r²SCAN+rVV10", "program": "Our DFT code for the forces and phonopy 4.13 for the interpolation, with our own scripts for the force constants and sums", "known_error": "In our tests of r²SCAN, 11 of 136 crystals with a measured structure had an imaginary mode, and in 7 crystals whose lowest mode was at 20i to 73i cm⁻¹, VASP's lay within 9 cm⁻¹ of it."}, "notes": ["Wavevectors q are in the reciprocal axes of the conventional cell.", "The vibrations are calculated without spin–orbit coupling, which can shift them with such heavy atoms.", "The remaining notes are on the crystal's structure and ground state.", "The ground state's two gaps alone don't show whether spin–orbit coupling has inverted the bands.", "Without spin–orbit coupling, the gap in r²SCAN+rVV10 of a compound of Pb, Bi or Po can be far wider than the real one, as it is in PbTe and Bi₂Te₃.", "With spin–orbit coupling a gap in r²SCAN+rVV10 is usually too narrow, unless the bands are inverted, so it needn't be nearer the real one than the gap without."], "values": {"conductivity_W_per_m_K": null}, "structure": {"cell": {"a": 5.262, "c": 18.177}, "sites": [["Ba", "4e", 0, 0, 0.173], ["Ca", "4c", 0, 0.5, 0], ["Bi", "4e", 0, 0, 0.373], ["S", "2a", 0, 0, 0]], "relaxed_in": "r²SCAN+rVV10", "starting_structure": "a calculated one from the Alexandria database"}, "ground_state": {"method": "r²SCAN+rVV10", "program": "our DFT code", "energy_above_hull_meV_per_atom": 0, "magnetic_order": "none"}, "notes_on_the_results": {"notes": ["No conductivity was calculated, since the Boltzmann equation needs every phonon to be real.", "There are imaginary modes at 1 of the 4 wavevectors that were calculated. The lowest calculated mode is 30i cm⁻¹ at q = (1/2, 1/2, 0). It has 100% of its kinetic energy on Ca, and moves the atoms mostly perpendicular to c. Ca moves furthest. So the crystal would distort at 0 K, unless zero-point motion prevents it. Heat can make such a structure stable, which harmonic phonons can't show."]}, "run_times": {"this_property": ["Our DFT code, r²SCAN+rVV10 single point (7 atoms, 256 k-points): 19 s on 4 vCPUs (AMD EPYC).", "Our DFT code, r²SCAN+rVV10 single point, 24 runs: from 18 s (7 atoms, 256 k-points) to 45 s (14 atoms, 128 k-points) on 16 vCPUs (AMD EPYC), summing to 12 min.", "Our DFT code, r²SCAN DFPT permittivity and Born charges with their ground state (7 atoms, 147 k-points, 588-point k-mesh for the density and further k-points of its own for the field's response): 57 s on 16 vCPUs (AMD EPYC).", "phonopy, phonon spectrum and thermal properties from given force constants (7 atoms): 2 s on 4 vCPUs (Intel Xeon).", "phonopy, phonon density of states from given force constants (7 atoms): 1 s on 4 vCPUs (Intel Xeon).", "Together these used 3.6 vCPU-hours."]}}